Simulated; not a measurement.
{"material": "amorphous SiO₂/largely crystalline HfO₂ with an oxide layer of 75% Pr and 25% Sc", "family": "dipole layers between amorphous silica and largely crystalline hafnia", "design": {"dopant": "Pr", "codopant": "Sc", "share": 25}, "added_cations_1e14_per_cm2": {"Pr": 5.44, "Sc": 1.81}, "method": "Learned potentials made this structure. NEP89 quenched the two films, and PET-MAD relaxed them, and then, with every mass set to 25 u, melted the middle of the stack at 5000 K, held it at 3200 K for 4.5 ps, cooled it to 1400 K in 9 ps and then to 100 K, and relaxed it. r²SCAN in our DFT code at 500 eV (PAW, Γ point, dipole correction) then relaxed it for up to 12 steps, towards 0.12 eV/Å. Atoms tagged 0 stayed where the potentials put them, and those tagged 2 moved as one body. The undoped stacks' and crystalline oxides' values were calculated beforehand in our DFT code, with the same PAW files. A threshold shift is the vacuum step of a blank, which is the same stack with a layer of HfO₂, less this stack's. The learned potential is poor for open 4f shells, so it melted La in place of Pr, and only the DFT relaxation tells the two apart. There Pr is trivalent, with its 4f electrons held in the core, so their levels are left out of the gap.", "check_against_measurements": "This method missed its check: for six elements, differences between mean shifts were 0.32 V off, where 0.25 was allowed and predicting no change gives 0.44. That supports a large change's direction, and not its size. The other quantities are unchecked. No measured shift was compared for Pr. Measured with Sc alone, in other stacks: −0.05 V for a whole film of its oxide, with fixed charge taken out (Adachi et al., ECS Transactions 11(4), 157, 2007).", "limits": "There is no silicon channel, gate metal or fixed charge, and the layer was put at the interface by hand. The potentials have no explicit long-range electrostatics. PET-MAD's energies favour large dipoles more than r²SCAN's do, so it probably exaggerates differences between layers. The slab's free faces can set its gap. The melt's height is fixed by an assumed volume for each oxide, which the added thickness mostly repeats.", "note": "This is one small glass. Its step scatters from glass to glass by 0.6 to 1.2 V, depending on the layer, so only the mean of many is a prediction. A state's shares are as our DFT code divides it among the atoms, and another division would give other shares.", "caution": "Some of these results are doubtful; see the notes after them.", "zero_of_the_shifts": "The blank only adds HfO₂ to HfO₂, which should shift nothing, yet its vacuum step lies 0.26 ± 0.05 V from that of the stack with no layer, for an unknown cause. So the zero of these shifts is unsure by about that much, and those from the blank were mostly more negative than the measured ones.", "threshold_shift_of_all_cells_V": {"mean": -0.651, "standard_error": 0.072, "cells": 128, "mean_from_the_stack_with_no_layer": -0.387}, "r2SCAN": {"vacuum_step_hafnia_less_silica_eV": -2.099, "slab_gap_eV": 3.398, "highest_filled_state_shares": {"Si": 0.03, "O": 0.95, "Hf": 0.0, "Pr": 0.01, "Sc": 0.0}, "lowest_empty_state_shares": {"Si": 0.0, "O": 0.39, "Hf": 0.47, "Pr": 0.01, "Sc": 0.14}, "threshold_shift_V": 0.498, "largest_force_left_eV_per_angstrom": 0.096, "dopants": {"Pr": {"effective_coordination_number": 5.63, "oxygen_bond_angstrom": 2.437, "share_of_its_oxygens_on_Si": 0.53, "share_of_its_oxygens_on_Hf": 0.67}, "Sc": {"effective_coordination_number": 3.84, "oxygen_bond_angstrom": 2.034, "share_of_its_oxygens_on_Si": 0.4, "share_of_its_oxygens_on_Hf": 0.7}}, "Si_O_Si_bridges": 38, "oxygens_on_one_Si": 20, "O_O_bonds": 0}, "structure_from_the_learned_potentials": {"cell_angstrom": [10.5, 10.5, 29.0], "elements": "Si Si Si Si O Si O O O O O O O O Si O Si O O O O Si Si O Si O Si Si O Si O Si O O Si O O Si Si O Si O O O Si O Si O O O O O O O O Si O O O Si O O O O O O Si O O O Si O O O O Hf Hf Hf O O Hf O Hf O Hf O O Hf O O Hf Hf O O Hf Hf O O Hf Hf O O O O Hf O O Hf O Hf O O Hf O O O O O O O Hf O O O O Hf Hf O O O O O Hf Hf O O O O O O O O Hf Hf Pr Pr Sc O Pr Pr O O Pr Sc Pr O O O O O O O O O", "tags": "10110101010010101001100110010000001010010001110011011111001011010101111012222222211112211112212111111122111221212121221211121121221112221212222211111111111111111111", "positions_angstrom": [[9.762, 9.573, 13.611], [0.029, 0.477, 6.231], [8.804, 1.455, 17.039], [1.372, 1.008, 9.887], [0.359, 4.674, 5.591], [6.9, 0.759, 9.924], [9.82, 3.483, 7.614], [4.484, 4.431, 13.865], [0.684, 6.24, 7.801], [9.795, 8.661, 12.275], [0.181, 1.954, 5.579], [3.672, 9.9, 7.883], [10.493, 7.172, 10.268], [10.15, 7.222, 5.602], [5.314, 3.502, 9.411], [7.643, 7.976, 5.68], [10.372, 5.957, 9.204], [6.54, 6.491, 7.478], [8.519, 3.264, 5.311], [5.194, 7.892, 9.19], [4.989, 3.507, 11.02], [5.299, 6.483, 8.49], [2.772, 0.63, 7.281], [8.626, 0.22, 13.432], [3.059, 3.557, 13.777], [7.267, 3.893, 7.533], [9.726, 9.904, 8.752], [10.019, 3.393, 10.747], [4.418, 3.445, 7.982], [9.18, 8.419, 6.107], [9.658, 9.838, 5.431], [4.358, 3.107, 6.412], [4.987, 6.878, 5.4], [2.139, 1.494, 8.509], [6.046, 7.838, 13.584], [1.559, 10.446, 6.439], [0.723, 10.222, 13.827], [0.732, 6.16, 6.171], [6.57, 6.749, 5.89], [5.593, 5.21, 9.474], [3.713, 6.039, 6.062], [9.44, 8.628, 7.726], [3.912, 6.239, 7.666], [3.503, 8.967, 10.592], [4.395, 9.332, 9.316], [4.402, 7.938, 13.551], [8.556, 4.02, 8.488], [9.779, 0.637, 7.675], [3.315, 10.164, 15.111], [6.579, 9.178, 12.783], [2.232, 6.563, 5.67], [0.195, 2.038, 10.271], [5.619, 10.338, 9.629], [10.192, 6.146, 12.818], [10.026, 4.433, 15.579], [0.201, 7.362, 11.901], [7.074, 5.351, 5.24], [8.817, 5.601, 8.811], [6.174, 1.062, 13.993], [9.993, 3.36, 6.002], [0.369, 4.646, 10.082], [2.371, 0.942, 11.093], [3.708, 4.437, 5.714], [0.567, 10.039, 9.632], [3.584, 1.677, 6.323], [9.673, 3.495, 12.319], [7.146, 3.866, 5.908], [6.379, 2.208, 9.275], [7.009, 1.048, 11.541], [8.286, 10.434, 9.511], [7.084, 0.217, 12.948], [5.812, 2.971, 5.678], [3.407, 1.994, 13.711], [0.747, 6.639, 23.707], [7.75, 6.638, 23.7], [4.25, 0.02, 22.23], [5.999, 2.684, 23.33], [7.749, 0.021, 22.231], [5.999, 4.155, 21.937], [9.502, 6.683, 21.745], [9.498, 2.684, 23.337], [2.053, 4.833, 17.877], [8.183, 8.525, 16.562], [7.641, 10.201, 20.156], [2.45, 8.982, 19.546], [6.001, 6.682, 21.744], [9.5, 4.155, 21.946], [4.638, 1.187, 15.288], [1.001, 7.466, 19.293], [8.792, 6.593, 17.316], [9.53, 9.837, 19.451], [7.75, 5.269, 22.227], [7.745, 3.832, 23.757], [0.604, 5.186, 20.199], [0.75, 5.271, 22.233], [8.308, 4.659, 16.597], [4.571, 2.696, 19.32], [9.887, 9.218, 17.643], [1.055, 3.502, 16.812], [2.754, 1.806, 19.476], [8.716, 8.002, 19.712], [3.72, 7.525, 19.145], [2.496, 1.435, 21.748], [2.498, 9.408, 21.946], [9.588, 3.0, 19.905], [0.876, 10.316, 20.111], [0.989, 2.61, 19.92], [0.747, 0.022, 22.233], [6.001, 1.432, 21.747], [2.484, 5.903, 19.447], [2.496, 6.686, 21.749], [7.647, 5.655, 20.045], [4.249, 5.27, 22.228], [4.286, 5.19, 20.147], [4.251, 6.636, 23.703], [7.955, 0.109, 16.751], [9.498, 9.406, 21.941], [4.25, 3.829, 23.756], [2.098, 1.878, 17.575], [6.0, 9.404, 21.94], [6.012, 4.218, 19.524], [10.216, 1.782, 16.322], [6.344, 4.84, 17.664], [0.749, 1.389, 23.708], [3.853, 0.053, 19.975], [9.676, 6.331, 19.246], [2.499, 2.683, 23.333], [4.528, 2.921, 16.218], [7.748, 9.08, 23.758], [0.746, 9.081, 23.758], [9.435, 8.763, 14.995], [4.097, 6.247, 16.238], [5.184, 4.721, 15.904], [2.498, 7.934, 23.334], [4.25, 9.078, 23.757], [0.75, 3.832, 23.76], [5.173, 0.219, 16.944], [7.75, 1.389, 23.707], [6.57, 8.39, 18.038], [4.248, 1.387, 23.702], [2.499, 4.156, 21.944], [9.499, 1.435, 21.751], [6.0, 7.932, 23.33], [9.498, 7.933, 23.331], [4.455, 8.405, 16.647], [1.128, 10.357, 16.154], [0.302, 4.524, 13.621], [2.208, 4.441, 12.691], [6.612, 4.124, 12.6], [2.819, 9.958, 12.648], [6.633, 7.976, 15.141], [8.537, 3.388, 9.985], [3.688, 6.403, 11.951], [6.782, 7.786, 19.88], [6.168, 0.914, 18.793], [1.972, 3.719, 15.047], [7.046, 4.706, 15.007], [1.779, 7.607, 12.241], [6.268, 6.437, 12.732], [7.79, 2.688, 16.932], [9.263, 1.313, 18.673], [9.661, 4.237, 18.284], [2.501, 9.46, 17.713], [7.488, 2.929, 19.868]]}, "structure_after_r2SCAN": {"cell_angstrom": [10.5, 10.5, 29.0], "elements": "Si Si Si Si O Si O O O O O O O O Si O Si O O O O Si Si O Si O Si Si O Si O Si O O Si O O Si Si O Si O O O Si O Si O O O O O O O O Si O O O Si O O O O O O Si O O O Si O O O O Hf Hf Hf O O Hf O Hf O Hf O O Hf O O Hf Hf O O Hf Hf O O Hf Hf O O O O Hf O O Hf O Hf O O Hf O O O O O O O Hf O O O O Hf Hf O O O O O Hf Hf O O O O O O O O Hf Hf Pr Pr Sc O Pr Pr O O Pr Sc Pr O O O O O O O O O", "tags": "10110101010010101001100110010000001010010001110011011111001011010101111012222222211112211112212111111122111221212121221211121121221112221212222211111111111111111111", "positions_angstrom": [[9.84, 9.629, 13.352], [0.029, 0.477, 6.231], [8.869, 1.289, 16.691], [1.377, 0.984, 9.866], [0.359, 4.674, 5.591], [6.881, 0.748, 9.859], [9.82, 3.483, 7.614], [4.53, 4.449, 13.539], [0.684, 6.24, 7.801], [9.845, 8.679, 12.053], [0.181, 1.954, 5.579], [3.672, 9.9, 7.883], [10.621, 7.126, 10.209], [10.15, 7.222, 5.602], [5.33, 3.459, 9.361], [7.643, 7.976, 5.68], [10.387, 5.92, 9.18], [6.54, 6.491, 7.478], [8.519, 3.264, 5.311], [5.277, 7.922, 9.124], [5.039, 3.421, 10.949], [5.299, 6.483, 8.49], [2.772, 0.63, 7.281], [8.681, 0.251, 13.245], [3.159, 3.503, 13.41], [7.267, 3.893, 7.533], [9.726, 9.904, 8.752], [9.999, 3.339, 10.693], [4.418, 3.445, 7.982], [9.18, 8.419, 6.107], [9.658, 9.838, 5.431], [4.358, 3.107, 6.412], [4.987, 6.878, 5.4], [2.139, 1.494, 8.509], [6.162, 7.825, 13.274], [1.559, 10.446, 6.439], [0.795, 10.295, 13.531], [0.732, 6.16, 6.171], [6.57, 6.749, 5.89], [5.57, 5.207, 9.477], [3.713, 6.039, 6.062], [9.44, 8.628, 7.726], [3.912, 6.239, 7.666], [3.481, 8.793, 10.497], [4.395, 9.3, 9.284], [4.529, 7.94, 13.406], [8.556, 4.02, 8.488], [9.779, 0.637, 7.675], [3.367, 10.089, 14.85], [6.692, 9.169, 12.497], [2.232, 6.563, 5.67], [0.16, 1.966, 10.275], [5.561, 10.342, 9.697], [10.194, 6.158, 12.718], [10.129, 4.265, 15.272], [0.273, 7.36, 11.828], [7.074, 5.351, 5.24], [8.817, 5.601, 8.811], [6.197, 0.903, 13.9], [9.993, 3.36, 6.002], [0.347, 4.572, 10.017], [2.44, 0.937, 11.006], [3.708, 4.437, 5.714], [0.578, 10.019, 9.611], [3.584, 1.677, 6.323], [9.616, 3.495, 12.247], [7.146, 3.866, 5.908], [6.385, 2.162, 9.144], [7.032, 1.133, 11.451], [8.26, 10.402, 9.475], [7.132, 0.209, 12.792], [5.812, 2.971, 5.678], [3.532, 1.948, 13.417], [0.844, 6.451, 23.285], [7.847, 6.45, 23.278], [4.347, -0.168, 21.807], [6.096, 2.496, 22.908], [7.846, -0.166, 21.809], [6.096, 3.967, 21.515], [9.598, 6.495, 21.322], [9.595, 2.496, 22.914], [2.138, 4.617, 17.494], [8.291, 8.362, 16.225], [7.713, 9.947, 19.762], [2.576, 8.774, 19.165], [6.098, 6.494, 21.322], [9.597, 3.967, 21.524], [4.622, 1.165, 15.087], [1.127, 7.259, 18.877], [8.906, 6.435, 16.908], [9.631, 9.677, 19.058], [7.847, 5.082, 21.805], [7.842, 3.644, 23.335], [0.705, 4.98, 19.788], [0.847, 5.084, 21.81], [8.372, 4.494, 16.215], [4.668, 2.53, 18.92], [10.041, 9.043, 17.291], [1.147, 3.308, 16.426], [2.889, 1.593, 18.997], [8.834, 7.822, 19.27], [3.862, 7.35, 18.798], [2.593, 1.247, 21.325], [2.595, 9.22, 21.524], [9.712, 2.856, 19.505], [0.981, 10.121, 19.705], [1.108, 2.404, 19.406], [0.844, -0.166, 21.811], [6.098, 1.244, 21.325], [2.602, 5.718, 19.016], [2.592, 6.498, 21.327], [7.758, 5.485, 19.646], [4.346, 5.082, 21.806], [4.384, 5.0, 19.735], [4.348, 6.449, 23.28], [8.019, -0.075, 16.504], [9.595, 9.218, 21.519], [4.347, 3.641, 23.333], [2.246, 1.651, 17.083], [6.097, 9.216, 21.518], [6.122, 4.08, 19.108], [10.287, 1.598, 15.985], [6.466, 4.731, 17.274], [0.846, 1.201, 23.285], [3.996, -0.133, 19.588], [9.795, 6.158, 18.813], [2.596, 2.496, 22.911], [4.569, 2.94, 15.942], [7.845, 8.892, 23.335], [0.843, 8.894, 23.336], [9.59, 8.78, 14.723], [4.146, 6.161, 15.993], [5.242, 4.691, 15.539], [2.595, 7.746, 22.912], [4.347, 8.891, 23.334], [0.846, 3.644, 23.338], [5.193, 0.177, 16.697], [7.846, 1.201, 23.284], [6.638, 8.225, 17.636], [4.345, 1.199, 23.28], [2.596, 3.968, 21.522], [9.596, 1.247, 21.328], [6.097, 7.744, 22.908], [9.595, 7.745, 22.908], [4.564, 8.367, 16.229], [1.177, 10.184, 15.849], [0.412, 4.511, 13.396], [2.276, 4.393, 12.348], [6.839, 4.164, 12.277], [2.884, 9.884, 12.504], [6.794, 7.878, 14.806], [8.492, 3.374, 9.977], [3.763, 6.369, 11.795], [6.892, 7.676, 19.471], [6.304, 0.791, 18.51], [2.058, 3.644, 14.683], [7.14, 4.613, 14.624], [1.826, 7.594, 12.256], [6.321, 6.457, 12.388], [7.866, 2.525, 16.545], [9.325, 1.153, 18.326], [9.732, 4.086, 17.906], [2.626, 9.265, 17.352], [7.58, 2.774, 19.452]]}, "notes_on_the_results": {"known_limit": "Where our DFT code holds a lanthanide's 4f shell in the core, it uses pslibrary's PAW files with an added f projector. That projector was set by agreement with VASP, so a repeat in VASP isn't wholly independent. "}, "run_times": ["melt and quench of 2 cells with the learned potential PET-MAD, 64 runs (164 atoms): 2,229 to 6,141 s each on 4 vCPUs (AMD EPYC, Intel Xeon).", "r²SCAN relaxation in our DFT code, 128 runs (164 atoms): 141 to 1,591 s each on 16 vCPUs (AMD EPYC, Intel Xeon).", "HSE06 single point in our DFT code, 4 runs (164 atoms): 401 to 1,098 s each on 16 vCPUs (AMD EPYC, Intel Xeon)."]}